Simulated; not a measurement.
{"formula": "C11H17NO3", "space_group": "P1", "property": "relaxed structure and formation energy", "method": {"name": "r²SCAN+rVV10", "program": "dft", "known_error": "On molecular and organic crystals with hydrogen in our tests, none with a Hubbard U, it put 14 formation energies 0.1 eV per atom below their measured enthalpies, and made volumes 5% too small, on average. Its competing phases and elements may have used any of our builds. Put on one zero, their energies agreed within 0.13 meV per atom in nine of ten, but about one magnetic run in fifty ended in another state."}, "notes": ["The hull is built from a list of measured and predicted phases of these elements, in the same method. Most of those were relaxed by a learned potential and then loosely by DFT, which in a few left the potential's cell as it was.", "The formation energy leaves out zero-point energy, which matters with so much hydrogen.", "The cohesive energy is relative to free atoms, and not to free molecules.", "An organic compound can lie far above the hull and still keep, since its bonds change only over high barriers.", "The groups are judged by their atoms' distances, and leave out bonds to metals.", "A label such as C1 counts that element's sites, in the structure's order.", "The formation energy is relative to graphite, H₂ molecules, O₂ molecules and N₂ molecules.", "Our list of phases has no other structure of this formula, so none was compared.", "In a crystal of molecules, the gap in r²SCAN+rVV10 was typically 35 to 45% narrower than by G₀W₀ in our tests."], "structure": {"cell": {"a": 5.782, "b": 6.358, "c": 8.253, "alpha": 107.85, "beta": 100.48, "gamma": 106.05}, "sites": [["C", "1a", 0, 0, 0], ["C", "1a", 0.0072, 0.4104, 0.1576], ["C", "1a", 0.0349, 0.2461, 0.99], ["C", "1a", 0.2043, 0.0035, 0.1405], ["C", "1a", 0.285, 0.3544, 0.9595], ["C", "1a", 0.3794, 0.0375, 0.4066], ["C", "1a", 0.5333, 0.002, 0.3042], ["C", "1a", 0.5358, 0.6843, 0.7013], ["C", "1a", 0.7949, 0.8052, 0.6877], ["C", "1a", 0.819, 0.2002, 0.8308], ["C", "1a", 0.8437, 0.6583, 0.5245], ["H", "1a", -0.002, 0.5721, 0.1405], ["H", "1a", 0.0236, 0.7549, 0.5132], ["H", "1a", 0.1678, 0.4613, 0.2727], ["H", "1a", 0.2985, 0.5249, 0.9506], ["H", "1a", 0.299, 0.2395, 0.8358], ["H", "1a", 0.3883, 0.0633, 0.5428], ["H", "1a", 0.4441, 0.3825, 0.0681], ["H", "1a", 0.3934, 0.6522, 0.581], ["H", "1a", 0.4897, 0.7857, 0.8154], ["H", "1a", 0.525, 0.5143, 0.7098], ["H", "1a", 0.6396, 0.1461, 0.8606], ["H", "1a", 0.7176, 0.9923, 0.3413], ["H", "1a", 0.6952, 0.6202, 0.4056], ["H", "1a", 0.8233, 0.9422, 0.0331], ["H", "1a", 0.8421, 0.3617, 0.8038], ["H", "1a", 0.8361, 0.3272, 0.1867], ["H", "1a", 0.8477, 0.4919, 0.5338], ["O", "1a", 0.1663, 0.0387, 0.3031], ["O", "1a", 0.8188, 0.0268, 0.673], ["O", "1a", 0.992, 0.8351, 0.8354], ["N", "1a", 0.4192, 0.9818, 0.1343]], "relaxed_in": "r²SCAN+rVV10", "before_relaxation": {"source": "a measured one from the Crystallography Open Database", "space_group": "P1", "cell": {"a": 5.891, "b": 6.491, "c": 8.423, "alpha": 107.97, "beta": 101.17, "gamma": 105.69}, "sites": [["C", "1a", 0, 0, 0], ["C", "1a", 0.005, 0.4016, 0.1503], ["C", "1a", 0.0331, 0.2375, 0.9869], ["C", "1a", 0.1986, 0.003, 0.1417], ["C", "1a", 0.2819, 0.3443, 0.9621], ["C", "1a", 0.374, 0.0319, 0.3992], ["C", "1a", 0.5243, 0.0041, 0.302], ["C", "1a", 0.548, 0.6825, 0.7003], ["C", "1a", 0.8009, 0.8025, 0.691], ["C", "1a", 0.8256, 0.1924, 0.8292], ["C", "1a", 0.8557, 0.6594, 0.5338], ["H", "1a", 0.0059, 0.5456, 0.1353], ["H", "1a", 0.0207, 0.7423, 0.5323], ["H", "1a", 0.1427, 0.4363, 0.2525], ["H", "1a", 0.2919, 0.4912, 0.9492], ["H", "1a", 0.2976, 0.2378, 0.8568], ["H", "1a", 0.4076, 0.0487, 0.5184], ["H", "1a", 0.4159, 0.3724, 0.0644], ["H", "1a", 0.4213, 0.6555, 0.5942], ["H", "1a", 0.5189, 0.7803, 0.8032], ["H", "1a", 0.5399, 0.534, 0.7095], ["H", "1a", 0.6655, 0.143, 0.8527], ["H", "1a", 0.6844, 0.9986, 0.3404], ["H", "1a", 0.732, 0.6331, 0.4264], ["H", "1a", 0.8382, 0.9436, 0.0222], ["H", "1a", 0.8447, 0.3376, 0.8089], ["H", "1a", 0.8483, 0.3282, 0.168], ["H", "1a", 0.8498, 0.5102, 0.5408], ["O", "1a", 0.1625, 0.0321, 0.2978], ["O", "1a", 0.8235, 0.0171, 0.6749], ["O", "1a", 0.9946, 0.8358, 0.8402], ["N", "1a", 0.409, 0.9843, 0.135]]}}, "values": {"formation_energy_eV_per_atom": -0.246, "energy_above_hull_meV_per_atom": 182, "cohesive_energy_eV_per_atom": 4.55, "band_gap_eV": 4.71, "gap_is_direct": false, "least_direct_gap_eV": 4.73, "density_g_per_cm3": 1.32, "volume_Å3_per_atom": 8.3, "magnetic_order": "none", "covalent_groups_of_non_metals_per_formula_unit": {"C11H17NO3": 1}, "dimensions_of_bonding": 0, "is_polar": true, "nearest_neighbours_Å": {"C–H": 1.07, "C–N": 1.3, "C–C": 1.35, "C–O": 1.36}, "neighbours": {"C1": "1 H at 1.10 Å, 1 O at 1.42 Å and 2 C at 1.49 and 1.55 Å", "C2, C5, C8 and C11": "3 H at 1.09 Å and 1 C at 1.51 to 1.52 Å", "C3": "4 C (2 at 1.52, 1 at 1.53 and 1 at 1.55 Å)", "C4": "1 N at 1.30 Å, 1 O at 1.36 Å and 1 C at 1.49 Å", "C6": "1 H at 1.07 Å, 1 C at 1.35 Å and 1 O at 1.37 Å (C–C–O 108°)", "C7": "1 H at 1.08 Å, 1 C at 1.35 Å and 1 N at 1.39 Å (C–C–N 109°)", "C9": "2 O at 1.42 and 1.43 Å and 2 C at 1.51 and 1.52 Å", "C10": "2 H at 1.09 and 1.10 Å (109° apart), 1 O at 1.42 Å and 1 C at 1.53 Å (O–C–C 111°)", "H1, H2, H3, H4, H5, H6, H7, H8, H9, H10, H11, H12, H13, H14, H15, H16 and H17": "1 C at 1.07 to 1.10 Å", "O1, O2 and O3": "2 C at 1.36 to 1.43 Å (105 to 114° apart)", "N": "2 C at 1.30 and 1.39 Å (105° apart)"}, "lowest_mixture_of_other_formulas": [{"formula": "CH4", "space_group": "I-43m", "share_of_atoms": 0.312, "formation_energy_eV_per_atom": -0.258, "structure_is_from": "the Materials Project"}, {"formula": "C", "share_of_atoms": 0.281}, {"formula": "NH3·H2O", "space_group": "Pbca", "share_of_atoms": 0.219, "formation_energy_eV_per_atom": -0.675}, {"formula": "H2O", "space_group": "R-3", "share_of_atoms": 0.188, "formation_energy_eV_per_atom": -1.067, "structure_is_from": "the Materials Project"}], "energy_above_that_mixture_meV_per_atom": 182}, "measured": ["Measured at 150 K: a = 5.891 Å, b = 6.491 Å, c = 8.423 Å, α = 107.97°, β = 101.17° and γ = 105.69° (Journal of Organic Chemistry, 2012; COD 4027001). The relaxed volume is 5.6% smaller. In the measured cell, the relaxed fractional coordinates put every atom but H within 0.09 Å of its measured place, and every H within 0.26 Å. A measured place of H is often rough, above all where it was found with X-rays, which hardly see H and put it too near the atom that it is bonded to.", "Measured: volume 8.79 Å³/atom (150 K, diffraction)."], "notes_on_the_results": {"notes": ["DFT reaches this structure both by itself and after a learned potential has taken the relaxation's first steps. No distortion of lower symmetry was looked for, except any that an order of spins or orbitals brings, so the crystal may be unstable against one.", "Its volume ends 6% smaller than in the measured structure from which it began. The calculation leaves out thermal and zero-point expansion.", "The strongest bonds, judged by their lengths, form separate C₁₁H₁₇O₃N groups, and the shortest contact between those is H–H at 2.20 Å. Between atoms other than H it is C–O at 3.07 Å.", "No moments survive from a start with parallel spins.", "The band gap is indirect, from the zone-boundary point k = (0, 0.5, −0.5) to the zone-boundary point k = (0.5, −0.5, 0). The least direct gap lies at the zone-boundary point k = (0.5, −0.5, 0). Here k is in the reciprocal axes of the conventional cell."]}, "run_times": {"relaxation_and_ground_state": ["The learned potential PET-MAD, first guess at the structure, which DFT may not use (32 atoms): 31 s on 4 vCPUs (AMD EPYC).", "r²SCAN+rVV10 single point, 2 runs (32 atoms, spin-polarised): 10 s (36 k-points) and 12 s (45 k-points) on 16 vCPUs (AMD EPYC).", "r²SCAN+rVV10 relaxation, 4 runs (32 atoms): from 14 s (36 k-points, 9 steps) to 25 s (36 k-points, 13 steps) on 16 vCPUs (AMD EPYC), summing to 75 s.", "r²SCAN+rVV10 single point with band energies, 3 runs (32 atoms, 48 k-points): from 10 s (bands at 60 k-points) to 13 s (bands at 15 k-points) on 16 vCPUs, summing to 36 s.", "Together these used 38 vCPU-minutes."]}}